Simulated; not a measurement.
{"formula": "YB2C2", "space_group": "I4/mcm", "property": "Bader charges", "method": {"name": "r²SCAN, with Bader's analysis of the density", "program": "our DFT code", "known_error": "In our tests on over 100 crystals, our DFT code's and VASP's mean charges of an element differed by 0.01 e in the median, and by about 0.3 e at most, in perchlorates, where our DFT code's match a calculation with all the electrons."}, "notes": ["A Bader charge is not an oxidation state: in a salt it's usually smaller, and in an alloy it also counts how the atoms share the space.", "Our own script averages the atoms' charges, and gives any maximum of the density on a bond between two like atoms of a non-metal or metalloid to those atoms.", "Electrons between the atoms, as in an electride, count as an atom's unless the density has a maximum there."], "caution": "The crystal's structure or ground state is in some doubt; see the notes after the results.", "values": {"mean_charges_e": {"Y": 1.86, "B": 1.72, "C": -2.65}, "mean_basin_volumes_Å3": {"Y": 13.6, "B": 3.7, "C": 15.1}}, "structure": {"cell": {"a": 5.33, "c": 7.204}, "sites": [["Y", "4a", 0, 0, 0.25], ["B", "8h", 0.1366, 0.6366, 0], ["C", "8h", 0.3375, 0.8375, 0]], "relaxed_in": "r²SCAN", "starting_structure": "a calculated one from the Alexandria database"}, "ground_state": {"method": "r²SCAN", "program": "our DFT code", "energy_above_hull_meV_per_atom": 13, "magnetic_order": "none"}, "notes_on_the_results": {"notes": ["The remaining notes are on the crystal's structure and ground state.", "The crystal lies 13 meV per atom above another structure of this formula, one from the Materials Project in space group P4/mbm."]}, "run_times": {"this_property": ["Our DFT code, r²SCAN single point with Bader charges (10 atoms, 10×10×10 k-mesh): 20 s on 4 vCPUs (AMD EPYC)."]}}